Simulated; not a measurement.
{"formula": "Y3CuGeSe7", "space_group": "P6_3", "property": "Seebeck coefficient against doping and temperature", "of": {"carriers": "holes"}, "method": {"name": "Boltzmann equation at a constant relaxation time, on HSE06's bands with spin–orbit coupling, as our own script fitted them to its levels and r²SCAN's", "program": "The DFT code and BoltzTraP2 26.3.1", "known_error": "In our only tests with gaps over 1 eV in r²SCAN, on three oxides and TiCoSb, whose gaps reach 2.2 eV, it fell short of all 14 measured coefficients, typically by a third. Our checks add no k-points between the lines that a note describes, so a value can occasionally be off by several times what they show, above all where many bands cross near an edge, as in a supercell."}, "notes": ["Each mass is that of one parabolic band with as many holes and the same conductivity or Seebeck coefficient.", "The values without an axis are for grains of all orientations side by side.", "While one sign of carrier conducts, the coefficient depends on how the relaxation time changes with energy, and not on its length. The second set of values has scattering in proportion to the density of states, which in doped crystals missed measurements by more, nearly always falling short, and sometimes had the wrong sign.", "Doping only moves the Fermi level in the static crystal's bands, which is crude at 10²¹ per cm³. Phonon drag and polarons are left out, and whether the crystal can be so doped or so heated isn't calculated.", "The remaining notes are on the crystal's structure and ground state.", "r²SCAN puts Cu's and Ag's filled d levels too high, so such a compound's gap is typically 0.6 to 1.1 eV too narrow, and can close."], "values": {"net_doping_per_cm3": [1e+18, 1e+19, 1e+20, 1e+21], "seebeck_coefficient_microvolt_per_K": {"300 K": [472, 276, 112, 42], "600 K": [583, 387, 205, 73], "900 K": [652, 455, 263, 100]}, "seebeck_coefficient_with_scattering_by_density_of_states_microvolt_per_K": {"300 K": [421, 225, 48, -8], "600 K": [504, 307, 118, -2], "900 K": [567, 369, 176, 20]}, "seebeck_coefficient_by_axis_microvolt_per_K": {"a": {"300 K": [469, 273, 107, 37], "600 K": [576, 379, 196, 63], "900 K": [642, 444, 252, 87]}, "c": {"300 K": [503, 308, 153, 62], "600 K": [638, 441, 256, 107], "900 K": [708, 510, 316, 144]}}, "conductivity_over_relaxation_time_1e18_per_ohm_m_s": {"300 K": [0.038, 0.38, 3.2, 17], "600 K": [0.028, 0.27, 2.4, 14], "900 K": [0.02, 0.19, 1.8, 12]}, "conductivity_over_relaxation_time_by_axis_1e18_per_ohm_m_s": {"a": {"300 K": [0.053, 0.52, 4.3, 20], "600 K": [0.036, 0.36, 3.2, 17], "900 K": [0.025, 0.24, 2.3, 14]}, "c": {"300 K": [0.01, 0.1, 1.0, 10], "600 K": [0.01, 0.1, 1.0, 9.1], "900 K": [0.0094, 0.094, 0.93, 8.1]}}, "undoped_seebeck_coefficient_microvolt_per_K": {"900 K": -440}, "undoped_seebeck_coefficient_with_scattering_by_density_of_states_microvolt_per_K": {"900 K": -560}, "undoped_seebeck_coefficient_by_axis_microvolt_per_K": {"a": {"900 K": 4}, "c": {"900 K": -983}}, "undoped_conductivity_over_relaxation_time_1e18_per_ohm_m_s": {"900 K": 3.1e-05}, "undoped_conductivity_over_relaxation_time_by_axis_1e18_per_ohm_m_s": {"a": {"900 K": 2.6e-05}, "c": {"900 K": 4.2e-05}}, "undoped_carriers_of_each_sign_per_cm3": {"900 K": 510000000000000.0}, "fermi_level_below_the_valence_band_top_eV": {"300 K": [-0.08, -0.02, 0.07, 0.24], "600 K": [-0.23, -0.11, 0.03, 0.22], "900 K": [-0.41, -0.23, -0.04, 0.19]}, "conductivity_mass_in_electron_masses": {"300 K": [0.73, 0.74, 0.88, 1.7], "600 K": [1.0, 1.0, 1.2, 2.0], "900 K": [1.4, 1.5, 1.6, 2.4]}, "seebeck_mass_in_electron_masses": {"300 K": [0.84, 0.84, 0.89, 1.4], "600 K": [1.0, 1.0, 1.1, 1.3], "900 K": [1.1, 1.1, 1.2, 1.2]}, "highest_power_factor_over_relaxation_time_1e10_W_per_m_K2_s": {"300 K": 4.3, "600 K": 11, "900 K": 16}, "doping_at_that_power_factor_per_cm3": {"300 K": 4e+20, "600 K": 3e+20, "900 K": 3e+20}, "seebeck_coefficient_at_that_power_factor_microvolt_per_K": {"300 K": 67, "600 K": 142, "900 K": 172}, "with_a_coefficient_of_at_least_100_microvolt_per_K": {"highest_power_factor_over_relaxation_time_1e10_W_per_m_K2_s": {"300 K": 4.1}, "doping_at_that_power_factor_per_cm3": {"300 K": 6e+19}, "seebeck_coefficient_at_that_power_factor_microvolt_per_K": {"300 K": 145}}, "gap_of_these_bands_eV": 1.96}, "structure": {"cell": {"a": 10.267, "c": 6.18}, "sites": [["Y", "6c", 0.1406, 0.3573, 0], ["Cu", "2a", 0, 0, 0.4282], ["Ge", "2b", "1/3", "2/3", 0.5832], ["Se", "2b", "1/3", "2/3", 0.2038], ["Se", "6c", 0.0938, 0.5724, 0.7456], ["Se", "6c", 0.1064, 0.2615, 0.4491]], "relaxed_in": "r²SCAN", "starting_structure": "a calculated one from the Materials Project"}, "ground_state": {"method": "r²SCAN", "program": "dft", "energy_above_hull_meV_per_atom": 9, "magnetic_order": "none"}, "notes_on_the_results": {"notes": ["The bands are r²SCAN's, corrected by a fit to HSE06's own levels at 46 k-points. Near the edges the fit misses a point that is left out of it by about 10 meV, on average.", "The bands have a gap of 1.96 eV, against a gap of 1.42 eV in r²SCAN with spin–orbit coupling.", "Within 0.3 eV of their top, the valence bands have maxima at a point near k = (0, 0, 0.2) (2 valleys, in one spin–orbit branch), at Γ (one valley, 0.14 eV lower) and at a point near k = (0, 0, 0.45) (2 valleys, in one spin–orbit branch, 0.23 eV lower). Here k is in the reciprocal axes of the conventional cell. Valleys with a barrier of under 15 meV between them count as one. Where the coupling parts the spins, a valley that is named for a point may lie beside it. Where two bands cross, the interpolation can make the crossing look like a valley.", "The sums count the calculated bands' states within 1.2 eV of the band edges, with BoltzTraP2's limit on the Fermi function's argument (fd._FD_XMAX) set to 60. For the second set, our script finds the mean squared velocity at each energy in bins of 0.005 meV, on up to eight randomly shifted k-meshes.", "BoltzTraP2 interpolated the bands from 304 k-points that symmetry leaves distinct, and misses further points near the edges by about 4 meV. The crystal's lattice planes lie up to 8.9 Å apart, so each k-point near a band edge was put on a line of 16 across the zone, at right angles to those planes. As a check, the sums were repeated with lines of half as many, with other random shifts. That changes the given tables of Seebeck coefficients and conductivities by 1% or less, with a coefficient's size taken as at least 86 μV/K and at most 500.", "The undoped values hang on the gap, and the coefficient above all on the assumption that electrons and holes have the same relaxation time. At 900 K they hold only for a perfect crystal, since a real one's defects can outnumber so few carriers. At 300 and 600 K so few carriers cross the gap that they aren't given.", "The highest power factor is sought among the dopings of 10¹⁷ to 10²¹ per cm³ that give the coefficient the carriers' own sign, and leave the Fermi level within 0.5 eV of the gap. At 300 K its coefficient is under 100 μV/K in size, so the carriers' own conduction of heat would leave a poor thermoelectric."]}, "run_times": {"this_property": ["r²SCAN+SOC single point with band energies, 7 runs (24 atoms, 36 k-points): from 99 s (bands at 4 k-points) to 3.1 min (bands at 29 k-points) on 16 vCPUs (Intel Xeon), summing to 17 min.", "Gaussian-process model of a hybrid's correction to the bands, 4 runs: 1 to 2 s each on 4 vCPUs (AMD EPYC), summing to 6 s.", "HSE06+SOC single point with band energies, 7 runs (24 atoms, 12 k-points, bands at 6 k-points, light settings): 30 to 53 min each on 8 vCPUs (Intel Xeon), summing to 4.8 h.", "r²SCAN+SOC single point with band energies, 4 runs (24 atoms, 36 k-points, bands at 45 k-points): 2.7 to 5.0 min each on 16 vCPUs (Intel Xeon), summing to 14 min.", "BoltzTraP2, band interpolation and Boltzmann transport, 2 runs (24 atoms, 30 bands): 31 s (260 irreducible k-points) and 32 s (304 irreducible k-points) on 4 vCPUs (AMD EPYC).", "BoltzTraP2, band interpolation and search for valleys (24 atoms, 30 bands, 130 irreducible k-points): 4 s on 4 vCPUs (AMD EPYC).", "Together these used 46 vCPU-hours."]}}